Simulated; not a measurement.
{"material": "amorphous Si₄₀Al₃₁Hf₂₉ oxynitride with 50% N", "nominal_atomic_percent": {"Al": 12.52, "Hf": 11.71, "N": 29.81, "O": 29.81, "Si": 16.16}, "how_its_cells_were_made": "The learned potential PET-MAD-S 1.6 cooled 6 melts of about 101 atoms (starting temperature 4200 to 4400 K) at 91 to 98 K/ps, with its pressure corrected to DFT's, to 45% of their starting temperature, and then to 300 K in a few ps. VASP, in r²SCAN+rVV10 without spin, then relaxed each glass's atoms and volume at 0 K. Springs kept the hot anions from pairing. So fast a quench leaves more disorder than a real glass has, and the composition may really crystallise or unmix.", "cells": 6, "density": {"method": "The volume that VASP's r²SCAN+rVV10 gave after the learned potential's quench.", "known_error": "It was 4% from the measured density (root mean square) in 45 oxide glasses and dense films.", "g_per_cm3": 5.22}, "thermal_conductivity": {"method": "Calculated by the harmonic theory of Allen and Feldman, in r²SCAN+rVV10 without spin, by our plane-wave PAW DFT code. That relaxed each cell's atoms again at its volume, to 0.003 eV/Å, and found its force constants by perturbation theory, at 500 eV and Γ. They were interpolated to 4×4×4 wavevectors, with the long-ranged forces of the Born charges. A mode's diffusivity sums its couplings to the others by the heat flux, and we gave that sum's delta function a Gaussian's standard deviation of 1.4 to 1.5 meV, which is four spacings of the lower half of the modes. The modes have Bose–Einstein statistics, and the structure is frozen at every temperature. Anharmonicity, the long free paths of sound waves, any electrons' heat and a film's interfaces are left out.", "known_error": "It usually reads low, and it failed its check on films. For about 55 bulk oxide glasses at room temperature, it gave a median 0.8 of the measured value, and 0.65 to 1.1 for eight in ten. About a quarter of those were measured as diffusivities, which we multiplied by our own heat capacities. For 19 oxide and nitride films the median was 0.8 too, but that range was 0.5 to 1.6, and it predicted the changes between one laboratory's films no better than assuming none. In–Zn and In–Ga–Zn oxides read 0.45 to 0.75, and no oxide of Hf or Zr could be checked. Other temperatures are nearly unchecked, and the cold values can be much lower still, as Si₃N₄'s was at 100 K.", "numerical_tests": "In tests on three to fourteen oxide cells each, other k-points, a higher cutoff or HSE06 moved the value at 300 K by under 2%. Twice the atoms moved Al₂O₃'s by 2%, and SiO₂'s by −1 ± 8%. VASP's force constants, with our own sum, agreed within 3% in two cells.", "at_300_k_w_per_m_k": 0.848, "its_standard_error_over_the_cells": 0.02, "by_cell_at_300_k_w_per_m_k": {"1": 0.833, "2": 0.894, "3": 0.853, "4": 0.922, "5": 0.806, "6": 0.779}, "thermal_diffusivity_at_300_k_mm2_per_s": 0.382, "by_temperature_w_per_m_k": {"100 K": 0.347, "150 K": 0.524, "200 K": 0.663, "250 K": 0.768, "300 K": 0.848, "400 K": 0.954, "500 K": 1.02, "600 K": 1.06}}, "minimum_thermal_conductivity": {"method": "Cahill and Pohl's formula, for comparison, with the speeds of sound from Voigt's averages of VASP's r²SCAN+rVV10 elastic constants. For those a learned potential proposed how the ions follow a strain.", "known_error": "For about 75 oxides and nitrides, the value at 300 K was a median 1.0 times the measured one, and 0.7 to 1.6 for eight in ten. Such cells' Young's moduli average about a fifth under the measured ones, so the speeds are probably a tenth low.", "longitudinal_and_transverse_speeds_km_per_s": [6.38, 3.49], "at_300_k_w_per_m_k": 1.2, "at_high_temperature_w_per_m_k": 1.4}, "thermodynamics": {"method": "Our harmonic sums over the same r²SCAN+rVV10 modes of our DFT code, at constant volume.", "known_error": "They weren't checked against measurements. They leave out anharmonicity, expansion, the glass transition and the configurational entropy.", "heat_capacity_j_per_g_k": {"100 K": 0.143, "150 K": 0.231, "200 K": 0.309, "250 K": 0.373, "300 K": 0.425, "400 K": 0.499, "500 K": 0.546, "600 K": 0.576}, "vibrational_entropy_at_300_k_j_per_k_and_mole_of_atoms": 14.6, "zero_point_energy_mev_per_atom": 92.0}, "vibrations": {"method": "Our sums over the same harmonic r²SCAN+rVV10 modes and Allen–Feldman diffusivities of our DFT code, with the cells pooled. A participation ratio is 1 where all atoms share a mode's energy equally.", "known_error": "They weren't checked against measurements. In four cells of various glasses, VASP's wavenumbers agreed within about 5 cm⁻¹ (root mean square). So small a cell describes the lowest band poorly, and overstates a localised mode's participation ratio.", "columns": ["per cent of the modes", "their mean diffusivity in mm²/s", "per cent of the conductivity at 300 K", "their mean participation ratio at Γ", "per cent of the infrared intensity at Γ, by the Born charges of every cell"], "by_wavenumber_per_cm": {"0 to 100": [5.3, 0.636, 13.7, 0.13, 0.4], "100 to 200": [12.3, 0.411, 19.7, 0.26, 2.0], "200 to 300": [13.0, 0.433, 20.4, 0.42, 4.2], "300 to 400": [13.1, 0.412, 17.6, 0.42, 6.6], "400 to 500": [11.4, 0.356, 11.4, 0.4, 10.2], "500 to 600": [10.7, 0.284, 7.2, 0.34, 12.7], "600 to 700": [8.7, 0.252, 4.3, 0.29, 14.3], "700 to 800": [7.3, 0.218, 2.5, 0.22, 15.4], "800 to 900": [6.9, 0.205, 1.7, 0.18, 12.7], "900 to 1000": [5.8, 0.194, 1.0, 0.14, 11.8], "1000 to 1100": [4.0, 0.175, 0.5, 0.09, 6.6], "1100 to 1200": [1.4, 0.116, 0.1, 0.04, 2.8], "1200 to 1300": [0.2, 0.044, 0.0, 0.02, 0.3]}}, "dielectric_response": {"method": "Perturbation theory in r²SCAN+rVV10 by our DFT code, on a shifted 2×2×2 mesh, with the ions' part from the harmonic modes at Γ. One soft mode can dominate that part in a cell, so these are medians over every cell.", "known_error": "These weren't themselves checked against measurements. In 356 oxide cells both constants were a median 2% above those of a method in VASP, whose static constant erred by about 25% against measured oxides. That one was 1.6 to 1.8 times too high for five of nine films with much La or Zr, and only 0.4 to 0.6 of the four highest measured constants, those of Nb₂O₅, SrTa₂O₆, LaLuO₃ and a bismuth borate.", "electronic_dielectric_constant": 4.06, "static_dielectric_constant": 10.9, "mean_born_charges_e": {"Al": 2.84, "Hf": 4.48, "N": -2.55, "O": -2.15, "Si": 3.26}}, "run_times": ["r²SCAN+rVV10 relaxation, perturbation theory with a field and Allen–Feldman sums in our DFT code, 6 runs (99 to 104 atoms): 410 to 827 s each on 16 vCPUs (AMD EPYC)."]}